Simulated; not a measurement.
{"formula": "Gd3Ga5O12", "space_group": "Ia-3d", "property": "thermal expansion", "method": {"name": "the quasi-harmonic approximation to first order (Grüneisen's relation), by finite displacements in r²SCAN", "program": "The DFT code for the forces and stresses, with our own scripts for the phonons and their sums", "known_error": "In our test of r²SCAN on 31 insulators without moments, mostly simple and all bonded in three dimensions, the mean coefficient near 300 K was typically 9% from the measured one, and nine in ten were within 20%."}, "notes": ["The phonons are frozen waves at one special wavevector, in a supercell of 160 atoms, with the crystal pulled and pushed by up to 0.8%.", "The modes and the stiffness are kept as at 0 K, so above 300 K a real crystal's coefficient usually rises further than these do.", "The full quasi-harmonic approximation, which lets the crystal soften as it swells and here, as a simplification, takes each frequency as a straight line in the strain, tends to overshoot in insulators.", "In our test, a finer set of wavevectors typically moved the Grüneisen parameter of a group of modes by under 0.1, but by up to 0.4, and its mean frequency by up to 6%.", "The listed modes are at the volume of 0 K, and their Grüneisen parameters are for pressure from all sides. A single mode's is less sure than a group's, above all at a low frequency.", "Left out are defects, melting and other changes of phase, and any anharmonicity beyond the modes' shift with strain.", "The spins are held in their order of 0 K at every temperature, so the change of volume as that order is lost, as in Invar, is left out too, as is their heat capacity.", "A mean coefficient is over the directions, and at one temperature unless a range is named. The bulk moduli are Reuss's bound. Those at 0 and 300 K are the static lattice's at those temperatures' volumes, so they have only the softening that comes from swelling. The modes are grouped by frequency, and their Grüneisen parameters are weighted by heat capacity. Those, the thermal pressures and any compliances are at the volume of 0 K with zero-point motion, and the mean coefficient is the thermal pressure over three times the modulus there.", "The remaining notes are on the crystal's structure and ground state.", "The gap in r²SCAN is typically 20 to 30% too narrow, by our tests.", "r²SCAN can choose the wrong magnetic order, or give one to a crystal that really has none."], "caution": "The crystal's structure or ground state is in some doubt; see the notes after the results.", "values": {"mean_linear_expansion_at_300_K_1e-6_per_K": 7.1, "mean_linear_expansion_by_temperature_1e-6_per_K": {"100 K": 2.9, "200 K": 5.6, "300 K": 7.1, "400 K": 7.8, "500 K": 8.2, "700 K": 8.6, "1000 K": 8.9, "1300 K": 9.0}, "mean_linear_expansion_from_300_to_1000_K_1e-6_per_K": 8.4, "fully_quasi_harmonic_expansion_at_300_K_1e-6_per_K": 7.3, "mean_gruneisen_parameter_at_300_K": 1.34, "mean_frequency_by_third_of_the_modes_cm-1": {"lowest": 149, "middle": 327, "highest": 577}, "gruneisen_parameter_by_third_of_the_modes": {"lowest": 1.4, "middle": 1.4, "highest": 1.2}, "part_of_mean_expansion_by_third_of_the_modes_1e-6_per_K": {"lowest": 3.0, "middle": 2.6, "highest": 1.5}, "thermal_pressure_at_300_K_MPa_per_K": 3.6, "zero_point_swelling_percent_of_volume": 0.67, "volume_at_300_K_Å3_per_atom": 11.97, "density_at_300_K_g_per_cm3": 7.02, "static_bulk_modulus_GPa": 174, "bulk_modulus_at_0_K_GPa": 169, "bulk_modulus_at_300_K_GPa": 167, "heat_capacity_at_constant_pressure_at_300_K_J_per_K_mol_atoms": 19.5, "specific_heat_at_300_K_J_per_g_K": 0.385, "calculated_wavevectors": [{"at": "H", "modes_as_cm-1_and_gruneisen_parameter": [[78, 0.7], [78, 0.7], [78, 0.7], [78, 0.7], [78, 0.7], [78, 0.7], [79, 1.7], [79, 1.7], [80, 1.3], [80, 1.3], [80, 1.3], [80, 1.3], [105, 2.3], [105, 2.3], [105, 2.3], [105, 2.3], [105, 2.3], [105, 2.3], [106, 2.0], [106, 2.0], [106, 2.0], [106, 2.0], [119, 1.6], [119, 1.6], [119, 1.6], [119, 1.6], [130, 1.5], [130, 1.5], [130, 1.5], [130, 1.5], [130, 1.5], [130, 1.5], [137, 1.1], [137, 1.1], [137, 1.1], [137, 1.1], [137, 1.1], [137, 1.1], [144, 0.9], [144, 0.9], [144, 0.9], [144, 0.9], [144, 0.9], [144, 0.9], [152, 2.2], [152, 2.2], [159, 0.9], [159, 0.9], [168, 1.2], [168, 1.2], [168, 1.2], [168, 1.2], [175, 1.49], [175, 1.49], [175, 1.49], [175, 1.49], [175, 1.49], [175, 1.49], [182, 0.68], [182, 0.68], [182, 0.68], [182, 0.68], [182, 0.68], [182, 0.68], [193, 1.61], [193, 1.61], [219, 0.97], [219, 0.97], [219, 0.97], [219, 0.97], [219, 0.97], [219, 0.97], [224, 1.61], [224, 1.61], [228, 1.67], [228, 1.67], [228, 1.67], [228, 1.67], [228, 1.67], [228, 1.67], [243, 1.85], [243, 1.85], [243, 1.85], [243, 1.85], [254, 1.24], [254, 1.24], [254, 1.24], [254, 1.24], [254, 1.24], [254, 1.24], [274, 1.29], [274, 1.29], [274, 1.29], [274, 1.29], [274, 1.29], [274, 1.29], [283, 0.71], [283, 0.71], [291, 1.68], [291, 1.68], [291, 1.68], [291, 1.68], [291, 1.68], [291, 1.68], [308, 1.44], [308, 1.44], [308, 1.44], [308, 1.44], [308, 1.44], [308, 1.44], [318, 1.29], [318, 1.29], [318, 1.29], [318, 1.29], [328, 1.66], [328, 1.66], [328, 1.66], [328, 1.66], [328, 1.66], [328, 1.66], [330, 1.15], [330, 1.15], [330, 1.15], [330, 1.15], [341, 1.2], [341, 1.2], [341, 1.2], [341, 1.2], [341, 1.2], [341, 1.2], [347, 1.33], [347, 1.33], [347, 1.33], [347, 1.33], [347, 1.33], [347, 1.33], [350, 1.34], [350, 1.34], [358, 1.37], [358, 1.37], [358, 1.37], [358, 1.37], [358, 1.37], [358, 1.37], [363, 1.72], [363, 1.72], [378, 1.33], [378, 1.33], [378, 1.33], [378, 1.33], [383, 1.32], [383, 1.32], [383, 1.32], [383, 1.32], [383, 1.33], [383, 1.33], [438, 1.22], [438, 1.22], [438, 1.22], [438, 1.22], [438, 1.22], [438, 1.22], [448, 0.97], [448, 0.97], [448, 0.97], [448, 0.97], [448, 0.97], [448, 0.97], [468, 0.97], [468, 0.97], [468, 0.97], [468, 0.97], [479, 0.9], [479, 0.9], [479, 0.9], [479, 0.9], [479, 0.9], [479, 0.9], [487, 1.08], [487, 1.08], [487, 1.08], [487, 1.08], [487, 1.08], [487, 1.08], [495, 1.02], [495, 1.02], [510, 1.0], [510, 1.0], [510, 1.0], [510, 1.0], [510, 1.0], [510, 1.0], [555, 1.76], [555, 1.76], [555, 1.76], [555, 1.76], [572, 1.7], [572, 1.7], [572, 1.7], [572, 1.7], [593, 1.56], [593, 1.56], [593, 1.56], [593, 1.56], [593, 1.56], [593, 1.56], [596, 1.58], [596, 1.58], [596, 1.58], [596, 1.58], [596, 1.58], [596, 1.58], [644, 1.35], [644, 1.35], [644, 1.35], [644, 1.35], [644, 1.35], [644, 1.35], [655, 1.4], [655, 1.4], [684, 1.22], [684, 1.22], [684, 1.22], [684, 1.22], [684, 1.22], [684, 1.22], [699, 1.24], [699, 1.24], [699, 1.24], [699, 1.24], [699, 1.24], [699, 1.24], [703, 1.24], [703, 1.24], [725, 1.19], [725, 1.19], [725, 1.19], [725, 1.19], [725, 1.19], [725, 1.19]]}]}, "measured": ["Measured: bulk modulus 172 GPa (garnet, single crystal, 298 K, from single-crystal stiffnesses).", "Measured: bulk modulus 171.9 GPa (garnet, single crystal, 298 K, Hill average of single-crystal constants, adiabatic, ultrasonic pulse).", "Measured: bulk modulus 171 GPa (garnet).", "Measured: density 7.1 g/cm³.", "Measured: density 7.09 g/cm³ (garnet, 293 K).", "Measured: density 7.05 g/cm³ (garnet, from specific gravity).", "Measured: heat capacity 384 J/(mol K) (garnet, single crystal).", "Measured: heat capacity 19.2 J/(K·mol of atoms) (garnet, single crystal).", "Measured: heat capacity 374 J/(mol K) (garnet, undoped, approximate).", "Measured: linear thermal expansion coefficient 9.2 10⁻⁶/K (garnet).", "Measured: linear thermal expansion coefficient 8.96 10⁻⁶/K (garnet, single crystal).", "Measured: linear thermal expansion coefficient 9.5 10⁻⁶/K.", "Measured: volume 11.87 Å³/atom (diffraction)."], "structure": {"cell": {"a": 12.376}, "sites": [["Gd", "24c", 0.125, 0, 0.25], ["Ga", "16a", 0, 0, 0], ["Ga", "24d", 0.375, 0, 0.25], ["O", "96h", 0.0286, 0.0539, 0.6493]], "relaxed_in": "r²SCAN", "starting_structure": "a measured one from the Crystallography Open Database"}, "ground_state": {"method": "r²SCAN", "program": "dft", "energy_above_hull_meV_per_atom": 0, "magnetic_order": "antiferromagnetic", "kind_of_order_is_decided_in_this_method": false}, "notes_on_the_results": {"notes": ["The wavevectors were chosen by the learned potential PET-OMat, which gives 8.5 × 10⁻⁶/K for the mean coefficient at 300 K, on a structure that the potential relaxed and DFT didn't. In our tests on smaller cells such a set typically missed a denser one's mean coefficient by 1%, and one time in ten by 4%.", "No mode at these wavevectors has a negative Grüneisen parameter.", "In DFT the crystal has no imaginary mode at the wavevectors that were calculated for these numbers, near the volume that zero-point motion gives it. It is stable throughout the zone in the learned potential PET-OMat, on a structure that the potential relaxed and DFT didn't.", "A separate calculation of its harmonic spectrum, by frozen waves, found no imaginary mode at its own wavevectors.", "The remaining notes are on the crystal's structure and ground state.", "The magnetic order is undecided, since the lowest states are too close to rank with confidence.", "The gap depends on the order: in r²SCAN and on the same k-points, another state, with a net moment of 7.0 μB per formula unit, has a gap that is 0.07 eV narrower."]}, "run_times": {"this_property": ["The learned potential PET-OMat, relaxation, and quasi-harmonic phonons in supercells (80-atom unit cell): 3.5 min on 16 vCPUs (AMD EPYC).", "r²SCAN single point, 120 runs (spin-polarised): from 53 s (80 atoms, 3×3×3 k-mesh) to 4.8 min (160 atoms, 8 k-points) on 16 vCPUs, summing to 5.1 h.", "Together these used 83 vCPU-hours."]}}